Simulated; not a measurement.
{"formula": "TiTa(PO4)3", "space_group": "R3c", "property": "spin–orbit splittings at the band edges", "method": {"name": "r²SCAN with spin–orbit coupling", "program": "dft", "known_error": "In our tests on 11 semiconductors with no atom heavier than tellurium, r²SCAN's split-off energies were typically 5% under the measured ones (in Carrier and Wei, arXiv:cond-mat/0403409), while its gaps are usually too narrow, and its spin splittings have had only one test against measurement (Sakano et al., arXiv:1205.3005)."}, "notes": ["The bands, and so the gap, were made self-consistent with spin–orbit coupling, with no atom moved.", "Coordinates of k are in the reciprocal axes of the conventional cell.", "The remaining notes are on the crystal's structure and ground state.", "In a wide-gap oxide of Ti, V, Nb, Ta, Mo or W, the gap in r²SCAN is typically 0 to 15% below the measured edge of absorption, by our tests."], "values": {"r²SCAN_gap_without_the_coupling_eV": 3.45, "r²SCAN_gap_with_the_coupling_eV": 3.45, "valence_top_at": "Γ", "conduction_bottom_at": "zone-boundary point k = (0, 0.5, 1)", "valence_spin_splitting_meV": 0, "valence_spin_splitting_coefficient_α_eV_Å": "under 0.05", "conduction_spin_splitting_meV": 0, "conduction_spin_splitting_coefficient_α_eV_Å": "under 0.05"}, "structure": {"cell": {"a": 8.615, "c": 22.071}, "sites": [["Ti", "6a", 0, 0, 0.002], ["Ta", "6a", 0, 0, 0.2195], ["P", "18b", 0.0071, 0.2853, 0.1095], ["O", "18b", 0.0341, 0.1984, 0.054], ["O", "18b", 0.0286, 0.2011, 0.7679], ["O", "18b", 0.1656, 0.4698, 0.8327], ["O", "18b", 0.1692, 0.4693, 0.1195]], "relaxed_in": "r²SCAN", "starting_structure": "a calculated one from the Materials Project"}, "ground_state": {"method": "r²SCAN", "program": "dft", "energy_above_hull_meV_per_atom": 0, "magnetic_order": "none"}, "notes_on_the_results": {"notes": ["Without the coupling, the valence edge at Γ has three levels within 67 meV. With it, the second pair of levels there lies 61 meV lower than the first, and the third 76 meV lower. The closest fit to one threefold level has a split-off energy of 21 meV. That doesn't count as a value, since unrelated levels can fit so small an energy by chance.", "Without the coupling, the conduction edge isn't a threefold level that lies clear of the other bands, so it gets no split-off energy.", "Spins at the valence edge: the band's two branches lie within 1 meV of each other. Near Γ they have no splitting that is linear in k, or one with a coefficient under 0.05 eV Å. The fit gives about 0.016, which is too small to be resolved here.", "Spins at the conduction edge: the band's two branches lie within 1 meV of each other. Near the zone-boundary point k = (0, 0.5, 1) they have no splitting that is linear in k, or one with a coefficient under 0.05 eV Å. The fit gives about 0.030, which is too small to be resolved here."]}, "run_times": {"this_property": ["r²SCAN+SOC single point with band energies (34 atoms, 25 k-points, with a search for the band edges over many further k-points): 86 s on 16 vCPUs (AMD EPYC)."]}}